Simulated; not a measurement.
{"formula": "La4SiO8", "space_group": "Pnma", "property": "point defect", "of": {"defect": "interstitial O"}, "method": {"name": "r²SCAN supercell at one k-point, searched from several starting structures in PBEsol, corrected for its size, and set against HSE06's band edges", "program": "VASP 6.6.1, with our DFT code for the band edges and the permittivity, and pydefect 0.10.1 for the correction"}, "notes": ["Charges from +2 to −2 were calculated, in a supercell of 104 atoms whose images lie 9.6 Å apart. There, at one mean-value k-point, away from Γ, VASP relaxed 16 defect structures with PBEsol, and then, with r²SCAN, the best at each charge that the defect held. A relaxation stops, often at its first step in the second functional, once it is predicted to gain under 4 meV more in the first or 8 meV in the second, and that gain is counted. One that runs out of steps may have up to 50 meV left. The size correction (after Kumagai and Oba) uses a static permittivity of 15.2 to 19.7 by axis.", "Each charge's spin was chosen at a k-point that splits degenerate levels, and in PBEsol unless another came close there, so a higher one may be the true one. Only its likeliest places were calculated, so a lower one may have been missed. Only the nearest neighbours are listed, so longer bonds may be left out.", "The remaining notes are on the crystal's structure and ground state.", "The gap in r²SCAN is typically 20 to 30% too narrow, by our tests."], "caution": "Some of these results are doubtful; see the notes after them.", "values": {"stable_charges": null, "transition_levels": null, "formation_energy_with_fermi_level_at_valence_band_top_eV": null, "formation_energy_with_fermi_level_in_mid_gap_eV": null}, "structure": {"cell": {"a": 18.127, "b": 7.642, "c": 5.795}, "sites": [["La", "4c", 0.0095, 0.25, 0.0124], ["La", "4c", 0.2185, 0.25, 0.0275], ["La", "8d", 0.1053, 0.0085, 0.514], ["Si", "4c", 0.3082, 0.25, 0.4927], ["O", "4c", 0.1166, 0.25, 0.2592], ["O", "4c", 0.1246, 0.25, 0.7688], ["O", "4c", 0.3386, 0.25, 0.7605], ["O", "4c", 0.3764, 0.25, 0.3014], ["O", "8d", 0.0043, 0.5148, 0.26], ["O", "8d", 0.2409, 0.5747, 0.9328]], "relaxed_in": "r²SCAN", "starting_structure": "a guess, made by putting other elements into another crystal's structure, and relaxing or resizing it with learned potentials"}, "ground_state": {"method": "r²SCAN", "program": "our DFT code", "energy_above_hull_meV_per_atom": 0, "magnetic_order": "none"}, "notes_on_the_results": {"notes": ["The band edges are HSE06's, by our DFT code, 5.7 eV apart. Aligned by the mean electrostatic potential, HSE06's valence-band top lies 0.66 eV below r²SCAN's, and its conduction-band bottom 0.48 eV above r²SCAN's, whose gap is 4.56 eV with the supercell's settings. Unless it is said below, a deep level stays put while those edges move, so its depth changes by that edge's shift.", "The defect's levels aren't settled, since at a charge of +2 and −1 a run didn't finish or didn't settle.", "The study goes on without counting those runs of the defect, so none of the numbers below is settled. As the Fermi level rises through the gap, the defect's charge goes from +2 to +1, then 0, then −2. (+2/+1) lies 0.92 eV above the valence-band top and 4.78 eV below the conduction-band bottom. (+1/0) lies 1.10 eV above the valence-band top and 4.60 eV below the conduction-band bottom. (0/−2) lies 2.33 eV above the valence-band top and 3.37 eV below the conduction-band bottom. It takes more than one electron at once, but there the charge −1 lies 0.09 eV higher, so near that a negative U isn't shown.", "At a charge of −2, it has 3 La at 2.33 to 2.54 Å and 6 O at 2.61 to 2.84 Å. At a charge of 0, it has 1 O at 1.49 Å. At a charge of +1, with one unpaired electron and 70% of the atoms' spin on two O, it has 1 O at 1.44 Å. At a charge of +2, it has 2 O at 1.45 to 1.49 Å.", "Formation energy, not settled: 0.53 eV with the Fermi level in mid-gap (−0.46 eV at the valence-band top and −5.17 eV at the conduction-band bottom), under the conditions of growth that favour the defect most, with a chemical potential, counted from the element at 0 K, of −1.10 eV for O, in equilibrium with O₂ gas at 1000 K and 1 bar. Under the conditions that favour it least, it costs 3.98 eV more. Where the energy is below zero, the defect would form until it had moved the Fermi level.", "At a charge of 0 the defect can capture an electron from the conduction-band bottom, which frees 3.28 eV. Its luminescence isn't settled, since its levels aren't, so these numbers are only for information. The atoms then move, by 5.5 amu^½ Å in mass-weighted distance, and give 3.07 eV to phonons, so the emission peaks at 0.21 eV. Of that relaxation, 0.14 eV is the correction for the cell's size, mostly for the ions' polarisation beyond it. The motion and its forces are only those within the cell. By the forces that set off that motion, the phonons' mean energy is 24 meV, and so the Huang–Rhys factor is 128. That makes the band 0.64 eV wide at half its height in the cold, and 0.97 eV at 300 K. The two states' parabolas cross 0.00 eV up, which is the classical barrier to capture without light. Any error in HSE06's gap passes into these energies. This capture is at the level (0/−1), 2.42 eV above the valence-band top and 3.28 eV below the conduction-band bottom. That isn't among the levels above, since the state at a charge of −1 misses being stable by 0.09 eV where it comes nearest. In that state, with one unpaired electron and 59% of the atoms' spin on one O, it has 6 O at 2.41 to 2.82 Å and 5 La at 2.54 to 2.74 Å.", "At a charge of +2 and −1 at least one starting structure didn't settle, or rearranged the whole cell, and is left out. Much of the conduction-band bottom lies on La, whose 4f levels r²SCAN misplaces, so the defect's levels are less sure than usual."], "on_the_method": {"known_error": "This sort of defect wasn't checked systematically, but donors' levels deeper than 0.1 eV were 0.4 eV from measured ones on average, and anion vacancies' 0.6 eV; formation energies were 0.5 eV off for Schottky and Frenkel pairs, nearly all in halides, and a like calculation of neutral oxygen vacancies was 0.8 eV off."}}, "run_times": {"this_property": ["Our DFT code, r²SCAN single point (52 atoms, 12 k-points): 14 s on 4 vCPUs (AMD EPYC).", "Our DFT code, HSE06 single point with band energies (52 atoms, 8 k-points, bands at 2 k-points): 5.4 min on 32 vCPUs (AMD EPYC).", "Our DFT code, r²SCAN single point with band energies (52 atoms, 30 k-points, bands at 4 k-points): 11 s on 16 vCPUs (AMD EPYC).", "Our DFT code, r²SCAN DFPT Γ-point phonons, permittivity and Born charges with their ground state (52 atoms, 12 k-points, further k-points of its own for the field's response): 3.9 min on 16 vCPUs (Intel Xeon).", "pydefect, finite-size charge corrections, 15 runs: 2 to 4 s each on 4 vCPUs, summing to 38 s.", "Its runs, timed or not, include those on the perfect crystal, and any on an element, but not those behind its hull of competing phases."]}}